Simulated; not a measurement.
{"title": "A matched pair for the selective deposition of Ru: Ru(tmm)(CO)₃, with tBuCOOH as the inhibitor, on TiN(100) and on SiO₂", "precursor": "Ru(tmm)(CO)₃ [tricarbonyl(trimethylenemethane)ruthenium]", "inhibitor": "tBuCOOH [pivalic acid]", "co-reactant": "H₂ [hydrogen]", "series": ["Selective deposition: each precursor, after tBuCOOH [pivalic acid], on two surfaces. The first is bare TiN(100), and the second is amorphous SiO₂ with 4.1 OH per nm²", "Selective deposition: Ru(tmm)(CO)₃ [tricarbonyl(trimethylenemethane)ruthenium], after each inhibitor, on two surfaces. The first is bare TiN(100), and the second is amorphous SiO₂ with 4.1 OH per nm²"], "method": "Plane-wave PAW DFT, on periodic slabs. Learned potentials quenched any glass and proposed the poses and paths, and r²SCAN+rVV10 refined the lowest, so it gives the structures, bond lengths and charges. The other functionals' energies are single points on those structures, with hybrids only where the slab has a gap. A lower pose or path may exist, and only a few sorts of first reaction were searched. On a layer those were up to three sorts at what is left of the surface, and one attack on the inhibitor.", "known_errors": "Such calculations failed our test of whether they predict a measured selectivity. A kinetic rule, which we fixed beforehand, turned their energies into a call of growth on one surface, on the other, or with no selectivity. It was right for 22 of 50 published cases (44%), where always saying “no selectivity” is right for 25. Of the 25 selective cases it got 6 and had 3 backwards, and it called 9 of the other 25 selective. Where all the functionals agreed it was right for 19 of 38. On 24 further cases it got 11, as does that same guess. This tests the slabs, the energies and that rule together, and says nothing of any one energy's accuracy. The simpler comparisons of rates that are given here weren't tested themselves, and neither they nor the methods' agreement should be read as a forecast of whether or where a film grows. Each surface is one small, ideal patch, which is taken to stay as it is. A rate is that of the most reactive site that was found, however scarce, so a face with few such sites can seem as reactive as one with many. Steps, grain boundaries, dirt, later reactions, the precursor's decomposition in the gas and the growth of nuclei are left out, so a ratio of first steps' rates isn't a film's selectivity. This method's transition states missed our check against measurements: r²SCAN+rVV10 put 18 of 19, mostly of small molecules on silicon and metals, lower against the gas than experiments do, and was off by 0.38 eV on average (76% of their mean size, or 3.7 decades in a rate at 250 °C), and rev-vdW-DF2 by 0.30 eV (59%). A second check judged r²SCAN+rVV10's mean errors by pass marks that we fixed beforehand. Its measurements are mostly of small molecules, and its desorptions mostly of weakly bound ones, near 200 K. The 55 free-energy barriers to desorption from metals were 22% off, mostly too high, which passes, but is no better than guessing one value for all (rev-vdW-DF2 was 30% off, mostly too low, and misses). Without Au and Ag r²SCAN+rVV10's error is 32%, which would miss. The 31 on bare oxides and graphite were 18% off, which passes (rev-vdW-DF2 was 29% off, and misses). The 20 prefactors of desorption were 1.5 decades off, mostly too high, which only just passes, but is no better than guessing one value for all. The 16 free-energy barriers to a first reaction on metals were 26% off, mostly too low, which misses (rev-vdW-DF2 was 26% off, mostly too low, and misses). The 14 free-energy barriers to a layer's decomposition on metals were 51% off, mostly too high, which misses, and is no better than guessing one value for all (rev-vdW-DF2 was 50% off, and misses). The worst was four times too high, in a perfect layer that left its fragments no free site, and 3 more layers gave no value. The 10 chances that a precursor reacts at a collision were 4.2 decades off, too high in 8, which misses, and is no better than guessing one value for all (rev-vdW-DF2 was 4.0 decades off, too high in 8, and misses). About half of those references are our estimates from the dose that saturates a face, whereas the calculation is for its best site. The 12 chances that H₂ or CH₄ reacts at a collision with a metal were 1.6 decades off, too high in 12, which passes (rev-vdW-DF2 was 1.0 decades off, too high in 10, and passes). The 43 full layers' densities were 27% off, which misses. On metals the outcome was right for 42 of 43 molecules that react on heating, and 18 of 27 that leave whole, which misses. Another 5 of its slowest cases hadn't ended. No rate was checked for a precursor of Mo, Ru or Hf, on a native oxide, or for any precursor on a layer. The SiO₂ slab isn't in its lowest form. The values here count from the slab as it was prepared, unless they say otherwise.", "definitions": "Energies are electronic ones, in eV, with no zero-point term. A binding energy, a top and a reaction energy count from the surface and the molecule apart, and are negative where they lie lower. A reaction's top is its highest saddle, or what stands in for one, and its products may lie higher still. Its barrier is that top above the whole molecule's bound state, as it's given. No barrier was searched between that state and the gas or a path's start, so the desorption barrier is taken as the binding's size. A reaction's values are those of the site where its path was followed, and its product may lie lower at another. A table of the fastest reaction's rates takes each method's own fastest at each temperature. But on a layer each reaction's way in from the gas was followed too, and gives the top where it's the harder step. A layer's loss counts from the intact layer, with any co-reactant apart. It's that of one of the better-held molecules, so a weaker one may go sooner, and the last ones later. A method that has no value for it is given r²SCAN+rVV10's in the fates. Those and the uptakes are a freshly dosed layer's, before any co-reactant. A star marks what is bound to the surface, and ·H a molecule or ligand that has taken up a hydrogen.", "rates": {"about": "Rates are by transition-state theory, from each named method's energies on r²SCAN+rVV10's structures, with a value for each temperature. The spread is the range of the methods' logarithms. rev-vdW-DF2 and optB88-vdW are close kin, so their agreement shows little. Gases are ideal, with their translation, rigid rotation, symmetry number and spin. Calculated vibrations are r²SCAN+rVV10's harmonic ones, of the whole molecule and of the surface's light atoms that it engages. A small imaginary one counts as real, and any under 50 cm⁻¹ is raised to that. Estimated vibrations come from a rule of ours, which turns a gas's rigid motions into soft vibrations and is fitted to calculated ones, so their prefactors are only typical ones. On 919 calculated states, most of them outside that fit, it misses the free energy's thermal part by 12% on average (about 13-fold in a rate at 280 °C), and by far more with bulky ligands, so it's shifted to match a like calculated state where there is one. For a bulky precursor that is bonded or reacting on an insulator's layer, that shift instead comes from fits of ours to how tightly its structure is held, made on about 4,000 calculated states. With each face left out in turn, they miss those states' thermal part by 5% on average (about threefold in a rate at 250 °C). They're less sure in the most crowded states, and at a top that is no saddle. On a conductor's layer the same fits are used, and are less sure, since they were made on insulators. They're corrected there by half of their mean miss on the clean face, for that precursor or else for others. Every site is taken to cover 0.2 nm², to match the calculated one, to ignore its neighbours and to trap each molecule that strikes it while it's empty. Desorption follows from that by detailed balance. “At once” marks a constant over kT/h, about 10¹³ s⁻¹, where this theory fails and no spread is given. A reaction's rate is how fast an unreacted site is converted for good, if that were its only reaction. A product can fall back until its by-product leaves, or until a further step uses it up, which is assumed to take a second. Only the time that a site spends unreacted is counted, so a rate can exceed that step's. A reaction with no barrier, whose product lies below the bound molecule, is taken straight from the gas, with no wait as that molecule, so its rate is an upper limit. A layer's group that leaves as a molecule counts as lost only once it's in the gas. An H atom that splits off an arriving molecule on a metal is assumed not to return. The rate includes the wait for a molecule, so it can't exceed the collisions, and methods that all reach that limit may still differ on the barrier. Tunnelling, other conformers and a weakly bound molecule's free gliding are left out, so the spread isn't the whole error. These are single steps on an ideal face, and not rates of growth.", "celsius": [150, 250, 350], "pressures_Pa": {"precursor": 10, "inhibitor": 100, "co-reactant": 100}}, "surfaces": {"TiN(100)": {"is": "bare TiN(100)", "work_function_eV": {"r²SCAN+rVV10": 2.79}}, "SiO₂": {"is": "amorphous SiO₂ with 4.1 OH per nm²", "note": "This is one patch of 1.5 nm² of one glass, whose sites differ from each other and from other patches'. It has strained small rings, and hollows about 5 Å deep.", "its_form_here": "These are the values of another form of the surface, 0.02 eV below the prepared one in r²SCAN+rVV10, to which it relaxed once a molecule was taken off.", "slab's_band_edges_from_the_vacuum_eV": {"r²SCAN+rVV10": {"highest_filled": -7.92, "lowest_empty": -1.73}, "HSE06-D3(BJ)": {"highest_filled": -8.86, "lowest_empty": -1.55}}}}, "precursor_on_the_clean_surfaces": {"TiN(100)": {"cell": "1.16 nm², 104 atoms before the gas, 3×3 k-points and 540 eV", "whole_molecule": {"held_by": "2 bonds between its C and the face's Ti and 3 bonds between its O and the face's Ti", "shortest_distances_Å": {"its C to the face's Ti": 2.13, "its O to the face's Ti": 2.13}, "its_most_stretched_bond": "C–O, by 8%", "bader_charge_of_the_bound_molecule_e": -1.15, "binding_energy_eV": {"r²SCAN+rVV10": -1.53, "rev-vdW-DF2": -1.04, "optB88-vdW": -1.26, "spread": "0.49 eV (32%)"}, "vibrations": "calculated", "desorption": {"log10_prefactor_per_second_at_250_C": 19.3, "log10_rate_constant_per_second": {"r²SCAN+rVV10": [1.7, 5.1, 7.4], "rev-vdW-DF2": [7.6, 9.9, 11.4], "optB88-vdW": [5.0, 7.8, 9.6], "spread": [5.9, 4.8, 4.0]}}}, "fastest_reaction_by_r²SCAN+rVV10_at_250_C": {"equation": "Ru(tmm)(CO)₃ → Ru(tmm)(CO)₂* + CO*", "doubts": ["Some of these results are doubtful; see the notes after them."], "sort": "scission of its Ru–CO bond", "lengths_at_its_top_Å": {"Ru–C, parting": 2.74}, "bader_charge_of_the_gas's_atoms_at_its_end_e": -1.15, "reaction_energy_eV": {"r²SCAN+rVV10": -1.75, "rev-vdW-DF2": -1.32, "optB88-vdW": -1.57, "spread": "0.43 eV (25%)"}, "vibrations": "calculated", "log10_prefactor_per_second_at_250_C": 13.1, "notes_on_the_results": {"doubts": ["By r²SCAN+rVV10 at 250 °C its product mostly falls back, so its rate rests on the assumed further step, and would be higher if that is quicker, as when its parts move apart on the metal or one of them desorbs.", "Its reaction energy is that of a lower form of the product, to which no way was calculated."]}}, "other_reactions": [{"equation": "Ru(tmm)(CO)₃ → RuC₇H₆O₃*, with new covalent bonds", "r²SCAN+rVV10": {"reaction_energy_eV": -1.32}, "notes_on_the_results": {"doubts": ["At 250 °C its product mostly falls back."]}}, {"equation": "Ru(tmm)(CO)₃ → C₇H₅O₃Ru* + H*, by C–H scission, with the H going to the face's N", "r²SCAN+rVV10": {"reaction_energy_eV": 0.11}, "notes_on_the_results": {"doubts": ["At 250 °C its product mostly falls back."]}}]}, "SiO₂": {"cell": "1.45 nm², 101 atoms before the gas, 1×1 k-points and 540 eV", "whole_molecule": {"held_by": "1 hydrogen bond between its O and the face's H", "shortest_distances_Å": {"its O to the face's H": 2.04}, "bader_charge_of_the_bound_molecule_e": 0.04, "binding_energy_eV": {"r²SCAN+rVV10": -0.86, "rev-vdW-DF2": -0.73, "optB88-vdW": -1.06, "HSE06-D3(BJ)": -0.93, "ωB97M-V": -0.89, "spread": "0.33 eV (38%)"}, "vibrations": "calculated", "desorption": {"log10_prefactor_per_second_at_250_C": 17.6, "log10_rate_constant_per_second": {"r²SCAN+rVV10": [8.8, 10.5, 11.6], "rev-vdW-DF2": [10.3, 11.7, 12.7], "optB88-vdW": [6.3, 8.5, 9.9], "HSE06-D3(BJ)": [7.9, 9.8, 11.0], "ωB97M-V": [8.4, 10.2, 11.4], "spread": [4.0, 3.2, 2.8]}}}, "fastest_reaction_by_r²SCAN+rVV10_at_250_C": {"equation": "O–H* + Ru(tmm)(CO)₃ → O–Ru(CO)₃(tmm·H)*", "doubts": ["Some of these results are doubtful; see the notes after them."], "sort": "addition of the face's O–H to its tmm ligand and its Ru", "lengths_at_its_top_Å": {"O–H, parting": 1.51, "H–C, forming": 1.3, "Ru–O, forming": 3.41}, "bader_charge_of_the_gas's_atoms_at_its_end_e": 0.73, "reaction_energy_eV": {"r²SCAN+rVV10": -1.23, "rev-vdW-DF2": -1.05, "optB88-vdW": -1.39, "HSE06-D3(BJ)": -1.19, "ωB97M-V": -1.33, "spread": "0.34 eV (28%)"}, "vibrations": "calculated", "log10_prefactor_per_second_at_250_C": 12.0, "notes_on_the_results": {"doubts": ["By r²SCAN+rVV10 at 250 °C its product mostly falls back, so its rate rests on the assumed further step, and would be higher if that is quicker.", "Its reaction energy is that of a lower form of the product, to which no way was calculated."]}}, "other_reactions": [{"equation": "Ru(tmm)(CO)₃ → Ru(tmm)(CO)₂* + CO", "doubts": ["Some of these results are doubtful; see the notes after them."], "r²SCAN+rVV10": {"reaction_energy_with_the_by_product_in_the_gas_eV": 0.93}, "notes_on_the_results": {"doubts": ["Its saddle is very loose, or another motion's."]}}]}}, "inhibitor_on_the_clean_surfaces": {"TiN(100)": {"cell": "1.16 nm², 104 atoms before the gas, 3×3 k-points and 540 eV", "whole_molecule": {"held_by": "1 bond between its O and the face's Ti and 1 hydrogen bond between its H and the face's N", "shortest_distances_Å": {"its O to the face's Ti": 2.18, "its H to the face's N": 1.53}, "its_most_stretched_bond": "O–H, by 11%", "bader_charge_of_the_bound_molecule_e": -0.13, "binding_energy_eV": {"r²SCAN+rVV10": -1.33, "rev-vdW-DF2": -1.13, "optB88-vdW": -1.25, "spread": "0.20 eV (15%)"}, "vibrations": "calculated", "desorption": {"log10_prefactor_per_second_at_250_C": 17.8, "log10_rate_constant_per_second": {"r²SCAN+rVV10": [2.2, 5.2, 7.2], "rev-vdW-DF2": [4.7, 7.2, 8.9], "optB88-vdW": [3.2, 6.0, 7.9], "spread": [2.5, 2.0, 1.7]}}}, "fastest_reaction_by_r²SCAN+rVV10_at_250_C": {"equation": "tBuCOOH → O₂CtBu* + H*, by O–H scission, with the H going to the face's N", "doubts": ["Some of these results are doubtful; see the notes after them."], "sort": "scission of its O–H bond at the face's N", "bader_charge_of_the_gas's_atoms_at_its_end_e": -0.39, "reaction_energy_eV": {"r²SCAN+rVV10": -2.02, "rev-vdW-DF2": -1.69, "optB88-vdW": -1.86, "spread": "0.33 eV (16%)"}, "vibrations": "calculated", "notes_on_the_results": {"doubts": ["No barrier was found on the path to its product, so its rate is an upper limit."]}}}, "SiO₂": {"cell": "1.45 nm², 101 atoms before the gas, 1×1 k-points and 540 eV", "whole_molecule": {"held_by": "2 hydrogen bonds between its O and the face's H and 1 hydrogen bond between its H and the face's O", "shortest_distances_Å": {"its O to the face's H": 1.74, "its H to the face's O": 1.83}, "bader_charge_of_the_bound_molecule_e": 0.04, "binding_energy_eV": {"r²SCAN+rVV10": -1.32, "rev-vdW-DF2": -1.24, "optB88-vdW": -1.47, "HSE06-D3(BJ)": -1.36, "ωB97M-V": -1.3, "spread": "0.23 eV (17%)"}, "vibrations": "calculated", "desorption": {"log10_prefactor_per_second_at_250_C": 18.7, "log10_rate_constant_per_second": {"r²SCAN+rVV10": [4.1, 6.9, 8.8], "rev-vdW-DF2": [5.1, 7.7, 9.5], "optB88-vdW": [2.3, 5.4, 7.6], "HSE06-D3(BJ)": [3.6, 6.5, 8.5], "ωB97M-V": [4.4, 7.1, 8.9], "spread": [2.8, 2.3, 1.9]}}}, "fastest_reaction_by_r²SCAN+rVV10_at_250_C": {"equation": "OH* + tBuCOOH → O₂CtBu* + H₂O", "doubts": ["Some of these results are doubtful; see the notes after them."], "sort": "condensation of its O–H with the face's O–H group", "lengths_at_its_top_Å": {"O–H, parting": 1.03, "Si–O, parting": 1.71, "H–O, forming": 1.47, "Si–O, forming": 1.99}, "reaction_energy_with_the_by_product_in_the_gas_eV": {"r²SCAN+rVV10": -0.14, "rev-vdW-DF2": -0.07, "optB88-vdW": -0.25, "HSE06-D3(BJ)": -0.16, "ωB97M-V": -0.2, "spread": "0.18 eV (129%)"}, "the_same_with_the_product_settled_to_a_lower_form_which_the_rates_do_not_use_eV": {"r²SCAN+rVV10": -0.32, "rev-vdW-DF2": -0.26, "optB88-vdW": -0.41, "HSE06-D3(BJ)": -0.36, "ωB97M-V": -0.37, "spread": "0.15 eV (47%)"}, "desorption_barrier_of_the_by_product_eV": {"r²SCAN+rVV10": 0.33, "rev-vdW-DF2": 0.28, "optB88-vdW": 0.33, "HSE06-D3(BJ)": 0.28, "ωB97M-V": 0.3, "spread": "0.05 eV (15%)"}, "vibrations": "calculated", "log10_prefactor_per_second_at_250_C": 12.5, "notes_on_the_results": {"doubts": ["One of its bonds parts where no saddle was located, so its saddle is that of another stage."]}}, "other_reactions": [{"equation": "tBuCOOH → O₂CtBu* + H*, by O–H scission, opening one of the face's Si–O bonds", "doubts": ["Some of these results are doubtful; see the notes after them."], "r²SCAN+rVV10": {"reaction_energy_eV": -0.81}, "notes_on_the_results": {"doubts": ["At 250 °C its product mostly falls back.", "Its reaction energy is that of a lower form of the product, to which no way was calculated."]}}]}}, "inhibitor_layers": {"TiN(100)": {"form": "a layer of C₅H₉O₂ from tBuCOOH, held by O–Ti bonds (tBuCOOH → C₅H₉O₂* + ½ H₂)", "doubts": ["Some of these results are doubtful; see the notes after them."], "molecules_in_the_cell": 7, "molecules_per_nm2": 3.9, "height_Å": 5.8, "bonds_to_the_face": {"O–Ti": {"for_each_molecule": 2.0, "mean_Å": 2.08}}, "share_of_the_face_hidden_from_above": 0.96, "widest_opening_from_above_Å": 1.2, "widest_opening_with_one_missing_Å": 2.0, "energy_of_adding_the_first_eV": {"r²SCAN+rVV10": -2.63, "rev-vdW-DF2": -2.32, "optB88-vdW": -2.52, "spread": "0.31 eV (12%)"}, "loss_by_heat": {"equation": "C₅H₉O₂* → C₅H₉O* + O*", "doubts": ["An acid's layer on a metal may also decompose by C–H scission, which wasn't searched, and so may go far sooner than this.", "Some of these results are doubtful; see the notes after them."], "reaction_energy_eV": {"r²SCAN+rVV10": 1.86, "rev-vdW-DF2": 1.93, "optB88-vdW": 1.79, "spread": "0.14 eV (8%)"}, "vibrations": "calculated and estimated", "log10_rate_of_crossing_its_top_per_molecule_per_second": {"rev-vdW-DF2": [-2.7], "optB88-vdW": [-9.0, -4.7, -1.8]}, "notes_on_the_results": {"doubts": ["By r²SCAN+rVV10 at 250 °C its product mostly falls back, so its rate of crossing is an upper limit on its decomposing by this path.", "In C₅H₉O₂* → C₅H₉O* + O* nothing was followed to the gas. Its products lie where the path ended, which may be far above their lowest places. So the molecule may decompose nearly as fast as it crosses that top.", "The layer is crowded, in that its weakest molecule gains 1.5 eV less than a lone one in r²SCAN+rVV10. Any one molecule's loss can relieve that, so a fast loss may only thin the layer."]}}, "loss_by_H₂": {"equation": "C₅H₉O₂* + H₂ → tBuCOOH + H*", "doubts": ["Some of these results are doubtful; see the notes after them."], "vibrations": "calculated", "log10_rate_per_molecule_per_second": {"r²SCAN+rVV10": [-17.7, -13.5, -10.8], "rev-vdW-DF2": [-17.9, -13.8, -11.0], "optB88-vdW": [-18.5, -14.2, -11.3], "spread": [0.8, 0.7, 0.5]}, "notes_on_the_results": {"doubts": ["A stretch of its way has no located saddle, and a higher one may lie there.", "The layer is crowded, in that its weakest molecule gains 1.5 eV less than a lone one in r²SCAN+rVV10. Any one molecule's loss can relieve that, so a fast loss may only thin the layer."]}}, "notes_on_the_results": {"doubts": ["The program warned of the cell with 1 molecule (density in vacuum).", "The program warned of the cell with 2 molecules (density in vacuum).", "The program warned of the cell with 3 molecules (density in vacuum).", "The program warned of the cell with 4 molecules (density in vacuum).", "The program warned of the cell with 5 molecules (density in vacuum).", "The program warned of the cell with 6 molecules (density in vacuum).", "The program warned of the cell with 7 molecules (density in vacuum).", "The program warned of the cell with 8 molecules (density in vacuum).", "The program warned of the layer with a hole (density in vacuum)."]}}, "SiO₂": {"form": "a layer of C₅H₉O₂ from tBuCOOH, held by O–Si bonds, in place of some of the face's OH (tBuCOOH + OH* → C₅H₉O₂* + H₂O)", "molecules_in_the_cell": 4, "molecules_per_nm2": 2.8, "height_Å": 3.9, "bonds_to_the_face": {"O–Si": {"for_each_molecule": 1.0, "mean_Å": 1.65}}, "hydrogen_bonds": {"the face's O–H to its O": {"for_each_molecule": 0.2, "mean_Å": 1.72}}, "share_of_the_face_hidden_from_above": 0.78, "widest_opening_from_above_Å": 2.5, "widest_opening_with_one_missing_Å": 5.6, "face's_protons_left_in_the_cell": {"O–H": 2}, "energy_of_adding_the_first_eV": {"r²SCAN+rVV10": -0.32, "rev-vdW-DF2": -0.27, "optB88-vdW": -0.41, "HSE06-D3(BJ)": -0.35, "ωB97M-V": -0.37, "spread": "0.14 eV (44%)"}, "loss_by_heat": {"equation": "C₅H₉O₂* + H* → tBuCOOH", "doubts": ["Some of these results are doubtful; see the notes after them."], "reaction_energy_with_the_by_product_in_the_gas_eV": {"r²SCAN+rVV10": 1.79, "rev-vdW-DF2": 1.45, "optB88-vdW": 1.68, "HSE06-D3(BJ)": 1.74, "ωB97M-V": 1.8, "spread": "0.35 eV (20%)"}, "vibrations": "calculated", "log10_rate_per_molecule_per_second": {"r²SCAN+rVV10": [-2.2, 1.2, 3.2], "rev-vdW-DF2": [1.3, 3.7, 5.3], "optB88-vdW": [-0.8, 2.8, 4.9], "HSE06-D3(BJ)": [-1.8, 1.3, 3.3], "ωB97M-V": [-2.3, 1.2, 3.3], "spread": [3.6, 2.5, 2.1]}, "notes_on_the_results": {"doubts": ["The step C₅H₉O₂* + H* → tBuCOOH uses up a cell's 2 remaining acidic H, so by itself it can take at most 2 of its 4 molecules, and only thins the layer.", "The layer is crowded, in that its weakest molecule gains 0.4 eV less than a lone one in r²SCAN+rVV10. Any one molecule's loss can relieve that, so a fast loss may only thin the layer."]}}, "loss_by_H₂": {"equation": "C₅H₉O₂* + H₂ → tBuCOOH + H*", "doubts": ["Some of these results are doubtful; see the notes after them."], "vibrations": "calculated", "log10_rate_per_molecule_per_second": {"r²SCAN+rVV10": [-16.5, -12.8, -10.2], "rev-vdW-DF2": [-15.2, -11.7, -9.3], "optB88-vdW": [-16.2, -12.5, -10.0], "HSE06-D3(BJ)": [-16.3, -12.6, -10.1], "ωB97M-V": [-18.4, -14.3, -11.5], "spread": [3.2, 2.6, 2.2]}, "notes_on_the_results": {"doubts": ["The layer is crowded, in that its weakest molecule gains 0.4 eV less than a lone one in r²SCAN+rVV10. Any one molecule's loss can relieve that, so a fast loss may only thin the layer."]}}}}, "precursor_on_a_full_layer": {"TiN(100)": {"cell": "1.78 nm², with 272 atoms in the slab and its layer, 2×2 k-points and a cutoff of 540 eV", "not_searched": ["The clean face's reaction Ru(tmm)(CO)₃ → C₇H₅O₃Ru* + H*, by C–H scission, with the H going to the face's N wasn't searched here.", "The clean face's reaction Ru(tmm)(CO)₃ → RuC₇H₆O₃*, with new covalent bonds wasn't searched here."], "whole_molecule": {"held_by": "no bond or hydrogen bond, going by distances", "shortest_distances_Å": {"its C to an inhibitor's H": 2.79}, "height_of_its_Ru_above_the_undisturbed_layer's_highest_heavy_atom_Å": 3.7, "bader_charge_of_the_bound_molecule_e": -0.01, "binding_energy_eV": {"r²SCAN+rVV10": -0.38, "rev-vdW-DF2": -0.31, "optB88-vdW": -0.49, "spread": "0.18 eV (47%)"}, "vibrations": "estimated", "desorption": {"log10_rate_constant_per_second": {"r²SCAN+rVV10": ["at once", "at once", "at once"], "rev-vdW-DF2": ["at once", "at once", "at once"], "optB88-vdW": ["at once", "at once", "at once"]}}}, "notes_on_the_results": {"doubts": ["The search met a form of the layer that lies 0.20 eV below the one that it was given, and its energies count from that."]}}, "SiO₂": {"note": "These take the layer as given, though r²SCAN+rVV10 doesn't show it to stay at 250 or 350 °C.", "cell": "1.45 nm², with 157 atoms in the slab and its layer, 1×1 k-points and a cutoff of 540 eV", "whole_molecule": {"held_by": "no bond or hydrogen bond, going by distances", "shortest_distances_Å": {"its H to an inhibitor's O": 2.47}, "height_of_its_Ru_above_the_undisturbed_layer's_highest_heavy_atom_Å": 0.0, "bader_charge_of_the_bound_molecule_e": 0.0, "binding_energy_eV": {"r²SCAN+rVV10": -0.64, "rev-vdW-DF2": -0.56, "optB88-vdW": -0.89, "HSE06-D3(BJ)": -0.64, "ωB97M-V": -0.73, "spread": "0.33 eV (52%)"}, "vibrations": "estimated", "desorption": {"log10_prefactor_per_second_at_250_C": 17.6, "log10_rate_constant_per_second": {"r²SCAN+rVV10": [11.3, 12.5, "at once"], "rev-vdW-DF2": [12.3, "at once", "at once"], "optB88-vdW": [8.3, 10.1, 11.3], "HSE06-D3(BJ)": [11.3, 12.5, "at once"], "ωB97M-V": [10.2, 11.6, 12.5], "spread": [4.0, null, null]}}}, "fastest_reaction_by_r²SCAN+rVV10_at_250_C": {"equation": "[C₅H₉O₂]* + Ru(tmm)(CO)₃ → [C₅H₉O₂]Ru(tmm)(CO)₂* + CO, where the inhibitor's group is in square brackets", "doubts": ["Some of these results are doubtful; see the notes after them."], "sort": "an attack at a lone pair of the inhibitor's O", "lengths_at_its_top_Å": {"Ru–C, parting": 2.89, "Ru–O, forming": 2.7}, "reaction_energy_with_the_by_product_in_the_gas_eV": {"r²SCAN+rVV10": 1.28, "rev-vdW-DF2": 1.32, "optB88-vdW": 0.97, "HSE06-D3(BJ)": 1.25, "ωB97M-V": 0.98, "spread": "0.35 eV (27%)"}, "desorption_barrier_of_the_by_product_eV": {"r²SCAN+rVV10": 0.12, "rev-vdW-DF2": 0.11, "optB88-vdW": 0.16, "HSE06-D3(BJ)": 0.13, "ωB97M-V": 0.14, "spread": "0.05 eV (42%)"}, "vibrations": "estimated", "log10_prefactor_per_second_at_250_C": 13.2, "notes_on_the_results": {"doubts": ["Its saddle wasn't followed down to the reactants and the products."]}}, "other_reactions": [{"equation": "O–H* + Ru(tmm)(CO)₃ → O–Ru(CO)₃(tmm·H)*", "r²SCAN+rVV10": {"reaction_energy_eV": 0.38}, "notes_on_the_results": {"doubts": ["At 250 °C its product mostly falls back."]}}, {"equation": "Ru(tmm)(CO)₃ → Ru(tmm)(CO)₂* + CO", "r²SCAN+rVV10": {"reaction_energy_with_the_by_product_in_the_gas_eV": 1.69}}]}}, "precursor_on_a_layer_with_one_molecule_missing": {"TiN(100)": {"cell": "1.78 nm², with 256 atoms in the slab and its layer, 2×2 k-points and a cutoff of 540 eV", "not_searched": ["The clean face's reaction Ru(tmm)(CO)₃ → C₇H₅O₃Ru* + H*, by C–H scission, with the H going to the face's N wasn't searched here.", "The clean face's reaction Ru(tmm)(CO)₃ → RuC₇H₆O₃*, with new covalent bonds wasn't searched here."], "whole_molecule": {"held_by": "no bond or hydrogen bond, going by distances", "shortest_distances_Å": {"its H to an inhibitor's H": 2.16}, "height_of_its_Ru_above_the_undisturbed_layer's_highest_heavy_atom_Å": 2.4, "bader_charge_of_the_bound_molecule_e": -0.02, "binding_energy_eV": {"r²SCAN+rVV10": -0.45, "rev-vdW-DF2": -0.32, "optB88-vdW": -0.58, "spread": "0.26 eV (58%)"}, "vibrations": "estimated", "desorption": {"log10_rate_constant_per_second": {"r²SCAN+rVV10": ["at once", "at once", "at once"], "rev-vdW-DF2": ["at once", "at once", "at once"], "optB88-vdW": [12.0, "at once", "at once"]}}}}, "SiO₂": {"note": "These take the layer as given, though r²SCAN+rVV10 doesn't show it to stay at 250 or 350 °C.", "cell": "1.45 nm², with 143 atoms in the slab and its layer, 1×1 k-points and a cutoff of 540 eV", "whole_molecule": {"held_by": "no bond or hydrogen bond, going by distances", "shortest_distances_Å": {"its H to an inhibitor's O": 2.37}, "height_of_its_Ru_above_the_undisturbed_layer's_highest_heavy_atom_Å": -0.7, "bader_charge_of_the_bound_molecule_e": -0.01, "binding_energy_eV": {"r²SCAN+rVV10": -0.72, "rev-vdW-DF2": -0.64, "optB88-vdW": -0.96, "HSE06-D3(BJ)": -0.75, "ωB97M-V": -0.76, "spread": "0.32 eV (44%)"}, "vibrations": "estimated", "desorption": {"log10_prefactor_per_second_at_250_C": 17.6, "log10_rate_constant_per_second": {"r²SCAN+rVV10": [10.3, 11.7, 12.7], "rev-vdW-DF2": [11.2, 12.5, "at once"], "optB88-vdW": [7.4, 9.4, 10.7], "HSE06-D3(BJ)": [9.9, 11.4, 12.4], "ωB97M-V": [9.9, 11.3, 12.3], "spread": [3.8, 3.1, null]}}}, "fastest_reaction_by_r²SCAN+rVV10_at_250_C": {"equation": "O–H* + Ru(tmm)(CO)₃ → O–Ru(CO)₃(tmm·H)*", "doubts": ["Some of these results are doubtful; see the notes after them."], "sort": "addition of the face's O–H to its tmm ligand and its Ru", "lengths_at_its_top_Å": {"O–H, parting": 1.45, "H–C, forming": 1.26, "Ru–O, forming": 2.95}, "reaction_energy_eV": {"r²SCAN+rVV10": -0.49, "rev-vdW-DF2": -0.33, "optB88-vdW": -0.73, "HSE06-D3(BJ)": -0.43, "ωB97M-V": -0.68, "spread": "0.40 eV (82%)"}, "vibrations": "calculated and estimated", "log10_prefactor_per_second_at_250_C": 12.8, "notes_on_the_results": {"doubts": ["By r²SCAN+rVV10 at 250 °C its product mostly falls back, so its rate rests on the assumed further step, and would be higher if that is quicker.", "Its saddle wasn't followed down to the reactants and the products."]}}, "other_reactions": [{"equation": "Ru(tmm)(CO)₃ → Ru(tmm)(CO)₂* + CO", "r²SCAN+rVV10": {"reaction_energy_with_the_by_product_in_the_gas_eV": 1.08}}, {"equation": "[C₅H₉O₂]* + Ru(tmm)(CO)₃ → [C₅H₉O₂]Ru(tmm)(CO)₂* + CO, where the inhibitor's group is in square brackets", "doubts": ["Some of these results are doubtful; see the notes after them."], "r²SCAN+rVV10": {"reaction_energy_with_the_by_product_in_the_gas_eV": 1.05}, "notes_on_the_results": {"doubts": ["Its saddle wasn't followed down to the reactants and the products."]}}]}}, "comparison": {"about": "These are calculated steps on ideal slabs, and no forecast of whether or where a film grows, even where the methods agree. A rule that we built on such steps called 22 of 50 published cases of selective deposition rightly (44%), where always saying “no selectivity” gets 25. What follows comes from the same states as the rates above. The precursor's uptake is how often an empty site gains it for at least a second. Where the bound molecule stays that long, every collision is assumed to count, less any that a calculated saddle before that state turns back. Otherwise it's the collisions times the chance of its likeliest reaction that leaves its central atom there. It has a range where a product can fall back or carry that atom off, or where the whole molecule, if it ignored its neighbours, would fill most sites but leaves within a second, as the further step that uses that state up takes a second or no time. Where r²SCAN+rVV10 has a by-product leave within that second, its calculated exit is the further step, and gives no range. By our own criterion the inhibitor stays where a lone molecule takes the layer's form within 100 s at 100 Pa, and then can't return to the gas within a second. A form that loses an H to a metal, or an acidic one to a bare metallic nitride's N or a metal's adsorbed O (whose hop to the metal is assumed), stays instead unless it's over 0.2 eV uphill in free energy, with that H adsorbed or gone as H₂ at 0.1 Pa, and always where we lack the H's energy. The layer is then taken to be complete, unless heat removes one of its molecules, or takes one over the top of a scission on a metal (other than a β hydrogen's), within a second, which may only thin it, and the precursor then has no rate. Nor has it where a form that wouldn't last crosses such a top, or loses one of two fragments other than H, sooner than it returns to the gas. Otherwise, where no form stays the surface is taken to be clean, though a few molecules may still break there, and where only another form does, whose layer wasn't calculated, the precursor has no rate. A layer is full by our own cut-off on what a further molecule gains, and a missing molecule's site is as it was before the inhibitor came. Further bonds, cross-links and reactions of a molecule's leftover ligands are left out, and only a few sorts of loss were searched. A form that has given off a by-product is assumed not to return, though on a hydroxylated oxide it might, by taking a neighbouring OH's proton.", "the_inhibitor's_fate": {"TiN(100)": {"note": "These leave out a possible way of decomposing, which wasn't searched.", "r²SCAN+rVV10": ["stays", "stays", "stays"], "rev-vdW-DF2": ["stays", "stays but may not fill its layer", "stays but may not fill its layer"], "optB88-vdW": ["stays", "stays", "stays"]}, "SiO₂": {"r²SCAN+rVV10": ["stays", "is thinned by heat", "is thinned by heat"], "rev-vdW-DF2": ["is thinned by heat", "is thinned by heat", "is thinned by heat"], "optB88-vdW": ["reacts too slowly to stay", "is thinned by heat", "is thinned by heat"], "HSE06-D3(BJ)": ["reacts too slowly to stay", "is thinned by heat", "is thinned by heat"], "ωB97M-V": ["stays", "is thinned by heat", "is thinned by heat"]}}, "log10_of_the_precursor's_uptake_on_TiN(100)_over_that_on_SiO₂": {"without the inhibitor": {"r²SCAN+rVV10": [7.6, "6.8 to 8.0", "3.2 to 9.5"], "rev-vdW-DF2": ["5.3 to 7.1", "2.6 to 7.3", "0.3 to 8.0"], "optB88-vdW": [4.2, "1.8 to 5.7", "-0.4 to 6.8"], "spread": [3.4, 5.0, 3.6]}}, "at_250_C": {"the inhibitor": "By r²SCAN+rVV10, on TiN(100) the inhibitor stays, and on SiO₂ it is thinned by heat. On TiN(100) the layer may decompose far sooner than calculated, by a scission that wasn't searched. On SiO₂ heat removes a better-held molecule of the layer in about 10^-1 s (C₅H₉O₂* + H* → tBuCOOH, +1.8 eV), but that uses up the acidic H, and so only thins it. What that leaves can differ from the calculated gap.", "without the inhibitor": "By r²SCAN+rVV10, on TiN(100) the precursor is taken up by reacting (Ru(tmm)(CO)₃ → Ru(tmm)(CO)₂* + CO*), at about 10^3 s⁻¹, or at about 10^4 s⁻¹ if the product of another path (Ru(tmm)(CO)₃ → RuC₇H₆O₃*, with new covalent bonds), which can fall back, is used up at once. On SiO₂ the precursor is taken up by reacting (O–H* + Ru(tmm)(CO)₃ → O–Ru(CO)₃(tmm·H)*), at about 10^-4 s⁻¹. Its calculated uptake is at least tenfold faster on TiN(100) by all 3 methods."}}, "run_times": {"about": "Measured hours of all the calculations that this pair draws on, most of which other records share. A card is a GPU.", "programs": ["dft", "dft", "PET-MAD-S 1.6.0", "dft-python", "simple-dftd3 1.7"], "r²SCAN+rVV10": {"core_hours": 2625.83}, "rev-vdW-DF2": {"core_hours": 156.56}, "optB88-vdW": {"core_hours": 189.32}, "HSE06-D3(BJ)": {"core_hours": 61.44, "card_hours": 0.12}, "ωB97M-V": {"core_hours": 268.82, "card_hours": 0.24}, "searches, and other runs": {"core_hours": 1338.72, "card_hours": 0.39}}}